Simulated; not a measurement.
{"formula": "PdGe12Si16P3", "space_group": "P1", "property": "band gap", "method": {"name": "HSE06, without phonons or spin–orbit coupling", "program": "dft", "known_error": "We have no test on such magnets, and in our tests on 44 magnetic insulators of 3d metals HSE06 missed the measured gap by 0.7 eV on average."}, "notes": ["The least direct gap is taken within one spin.", "Coordinates of k are in the reciprocal axes of the conventional cell."], "caution": "The crystal's structure or ground state is in some doubt; see the notes after the results.", "values": {"band_gap_eV": 0.18, "gap_type": "between opposite spins", "valence_top_at": "Γ", "conduction_bottom_at": "zone-boundary point k = (0.5, 0, 0)", "least_direct_gap_eV": 0.35, "least_direct_gap_at": "zone-boundary point k = (0.5, 0, 0)", "sizes_of_the_largest_moments_within_atomic_spheres_μB": {"Pd": 0.13}}, "structure": {"cell": {"a": 6.756, "b": 10.237, "c": 10.321, "alpha": 81.17, "beta": 71.14, "gamma": 83.39}, "sites": [["Pd", "1a", -0.0039, 0.0034, -0.0024], ["Ge", "1a", 0.0154, 0.5137, 0.5043], ["Ge", "1a", 0.0213, 0.3914, 0.8912], ["Ge", "1a", 0.0252, 0.1283, 0.6362], ["Ge", "1a", 0.1322, 0.1986, 0.031], ["Ge", "1a", 0.1407, 0.0884, 0.3955], ["Ge", "1a", 0.1439, 0.3397, 0.6541], ["Ge", "1a", 0.5094, 0.7021, 0.4438], ["Ge", "1a", 0.5099, 0.199, 0.959], ["Ge", "1a", 0.5192, 0.5778, 0.8224], ["Ge", "1a", 0.638, 0.1462, 0.7189], ["Ge", "1a", 0.6455, 0.2771, 0.3357], ["Ge", "1a", 0.6454, 0.6548, 0.2041], ["Si", "1a", 0.0191, 0.7681, 0.7538], ["Si", "1a", 0.0185, 0.8842, 0.3744], ["Si", "1a", 0.0244, 0.2665, 0.2532], ["Si", "1a", 0.0226, 0.6442, 0.1298], ["Si", "1a", 0.132, 0.7189, 0.5249], ["Si", "1a", 0.133, 0.8498, 0.1422], ["Si", "1a", 0.1419, 0.6, 0.8991], ["Si", "1a", 0.1402, 0.4686, 0.2695], ["Si", "1a", 0.4982, 0.8323, 0.0729], ["Si", "1a", 0.5079, 0.9476, 0.6889], ["Si", "1a", 0.5104, 0.4504, 0.1933], ["Si", "1a", 0.5186, 0.3238, 0.5745], ["Si", "1a", 0.6403, 0.5283, 0.5862], ["Si", "1a", 0.6443, 0.7876, 0.8363], ["Si", "1a", 0.6473, 0.4026, 0.9651], ["Si", "1a", 0.6452, 0.9058, 0.4547], ["P", "1a", 0.149, 0.9566, 0.7739], ["P", "1a", 0.516, 0.07, 0.3137], ["P", "1a", 0.6415, 0.0196, 0.0914]], "relaxed_in": "r²SCAN", "starting_structure": "a calculated one from the Open Quantum Materials Database"}, "ground_state": {"method": "r²SCAN", "program": "dft", "energy_above_hull_meV_per_atom": 82, "band_gap_eV": 0.0, "magnetic_order": "ferromagnetic", "kind_of_order_is_decided_in_this_method": false}, "notes_on_the_results": {"notes": ["The valence top is in the majority spin, and the conduction bottom in the other.", "The remaining notes are on the crystal's structure and ground state.", "The magnetic order is undecided, since no order with opposed spins was tried. DFT often gives a metal weak moments that the real one lacks, so this one's may not be real."]}, "run_times": {"this_property": ["HSE06 single point with band energies, 3 runs (32 atoms, 16 k-points, spin-polarised): from 1.9 min to 2.4 min (both of those: bands at 7 k-points) on 32 vCPUs (AMD EPYC), summing to 6.4 min."]}}